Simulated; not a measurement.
{"formula": "BiAlRuO6", "space_group": "P4_2nm", "property": "effective masses", "method": {"name": "r²SCAN without spin–orbit coupling or phonons, as the bare bands' conductivity masses, averaged over each edge's carriers at 300 K", "program": "The DFT code and BoltzTraP2 26.3.1", "known_error": "We have no test on magnets, whose masses depend strongly on the functional."}, "notes": ["A carrier's mass is the harmonic mean over directions.", "The distance to the next band is the least at one k-point, among the states within 0.1 eV of the edge.", "Spin–orbit coupling on its heavy atoms can change the masses markedly.", "The moments are held in their order, which a real crystal may have lost at 300 K. Another order, even of nearly the same energy, can halve or double a heavy mass.", "The remaining notes are on the crystal's structure and ground state.", "The magnetic orders were compared without spin–orbit coupling, which is strong on Ru, and can change which is lowest.", "r²SCAN can choose the wrong magnetic order, or give one to a crystal that really has none."], "caution": "Some of these results are doubtful; see the notes after them.", "structure": {"cell": {"a": 4.628, "c": 9.343}, "sites": [["Bi", "2a", 0, 0, 0], ["Al", "2a", 0, 0, 0.3321], ["Ru", "2a", 0, 0, 0.6661], ["O", "4c", 0.177, 0.177, 0.4933], ["O", "4c", 0.1995, 0.1995, 0.1801], ["O", "4c", 0.2031, 0.2031, 0.82]], "relaxed_in": "r²SCAN", "starting_structure": "a calculated one from the Alexandria database"}, "values": {"electron_mass_mₑ": 0.42, "electron_masses_by_direction_mₑ": {"in the ab plane": 0.56, "along c": 0.28}, "electron_density_of_states_mass_mₑ": 0.45, "effective_density_of_conduction_states_at_300_K_per_cm3": 7.7e+18, "distance_to_the_next_conduction_band_of_its_spin_eV": 0.04, "hole_mass_mₑ": 1.5, "hole_masses_by_direction_mₑ": {"in the ab plane": 7.2, "along c": 0.57}, "hole_density_of_states_mass_mₑ": 5.8, "effective_density_of_valence_states_at_300_K_per_cm3": 3.5e+20, "distance_to_the_next_valence_band_of_its_spin_eV": 0.09}, "ground_state": {"method": "r²SCAN", "program": "dft", "energy_above_hull_meV_per_atom": 53, "magnetic_order": "antiferromagnetic"}, "notes_on_the_results": {"notes": ["The gap of these bands, 0.52 eV, is well under HSE06's, 1.44, but HSE06 can overstate the gaps of such compounds, so either may be the nearer.", "The real crystal may be a metal, without these band edges.", "The magnetic cell is twice as large as the crystal's primitive cell. That folds the bands, so the next band can be the same one, brought from another wavevector.", "The remaining notes are on the crystal's structure and ground state.", "The ground state's band edges weren't searched for again with spin–orbit coupling, so its gap with that may be too wide.", "Without a U, the gap in r²SCAN of a compound with moments on an open d shell can be several times too narrow."]}, "run_times": {"this_property": ["r²SCAN single point with band energies, 7 runs (36 atoms, 100 k-points, spin-polarised): from 22 s (bands at 1 k-point) to 5.0 min (bands at 320 k-points) on 16 vCPUs (AMD EPYC), summing to 17 min.", "BoltzTraP2, band interpolation and Boltzmann transport (36 atoms, 12 bands, 521 irreducible k-points): 11 s on 4 vCPUs (Intel Xeon).", "Together these used 4.5 vCPU-hours."]}}